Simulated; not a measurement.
{"formula": "YNiB4", "space_group": "Cmmm", "property": "optical response and colour of a metal", "method": {"name": "r²SCAN", "program": "dft", "known_error": "In our tests on 21 metals, its reflectance near 633 nm missed the measured one by 4 percentage points in the median, but by 19 to 28 in copper, TiN and AuAl₂, and in an earlier test by 38 in VN."}, "notes": ["The spectrum is that of independent particles, without local fields or spin–orbit coupling. The free electrons' damping isn't calculated, but taken as 0.1 eV. The transitions between bands are smeared by 0.1 eV, and their lifetimes, which would smooth peaks and dips, are left out.", "A reflectance is a flat surface's at normal incidence, and the colour is that of its mirror reflection in daylight. They and ε are means over polarisations. The film is free-standing and has that mean ε, and the sunlight is AM1.5G. The sphere is far smaller than the wavelength, and a value for a range is a mean over photon energy.", "The lowest plasmon is taken as the first energy at which ε₁ rises through zero with an ε₂ under 2, or under 5 if that zero is sharp. The strongest peak of energy loss can lie far higher. Over 8 eV ε₁ often grazes zero, so the plasmon can be many eV wide, and another zero could have counted. Its energy hasn't been tested against measurement."], "caution": "The crystal's structure or ground state is in some doubt; see the notes after the results.", "structure": {"cell": {"a": 7.27, "b": 9.305, "c": 3.41}, "sites": [["Y", "4i", 0, 0.1996, 0], ["Ni", "4g", 0.3237, 0, 0], ["B", "4h", 0.128, 0, 0.5], ["B", "4j", 0, 0.4085, 0.5], ["B", "8q", 0.2228, 0.3454, 0.5]], "relaxed_in": "r²SCAN", "starting_structure": "a calculated one from the Alexandria database"}, "values": {"unscreened_plasma_energy_of_free_electrons_eV": 3.6, "least_unscreened_plasma_energy_over_polarisations_eV": 3.03, "polarisation_of_plasmon_and_onset": "along c", "lowest_plasmon_eV": 19.08, "interband_onset_eV": null, "reflectance_percent": {"450 nm": 41, "550 nm": 39, "633 nm": 40, "650 nm": 40}, "permittivity_at_633_nm": {"ε1": 4.8, "ε2": 12}, "interband_ε2": {"0.5 eV": 45, "0.75 eV": 27, "1 eV": 20, "1.25 eV": 15, "1.5 eV": 11, "2 eV": 12, "3 eV": 11, "5 eV": 8.1}, "colour_CIELAB": {"L*": 69, "a*": 0, "b*": -2, "C*": 2}, "sunlight_absorbed_by_an_opaque_piece_percent": 53, "daylight_through_a_10_nm_film_percent": 35, "width_of_hyperbolic_range_eV": 0.0, "absorption_of_a_small_sphere_in_water_um2_per_um3": {"400 to 700 nm": 14, "700 to 1350 nm": 9.0}, "mean_interband_ε2_from_800_to_2500_nm": 22}, "ground_state": {"method": "r²SCAN", "program": "dft", "energy_above_hull_meV_per_atom": 66, "magnetic_order": "none"}, "notes_on_the_results": {"notes": ["The free electrons' plasma energy is 3.60 eV (3.0 along a, 3.3 along b and 4.3 along c). The plasmon is given for light polarised along c, where the crystal conducts best. That polarisation's ε₁ first rises through zero at 1.21 eV, but with an ε₂ of 19 that is too damped to count as a plasmon. The lowest zero that is sharp, or has little loss, is the plasmon at 19.08 eV.", "For light polarised along c, the ε₂ of the transitions between bands is already over 1 at 0.3 eV, the lowest energy that is looked at, so no onset is given. A clear window, in which it stays under 1 just above the plasmon, is looked for only where the plasmon lies under 5 eV.", "At 633 nm, by axis, ε is 5.0 + 9.2i along a, 5.9 + 10i along b and 3.5 + 17i along c. Depending on the polarisation, it reflects 35% along a, 36% along b and 48% along c, a contrast of 14 points by the unrounded values.", "Between 0.5 and 5 eV, a small sphere of it in water absorbs with its most prominent peak at 1.52 eV, where its cross-section for each volume is 12 μm² per μm³ and ε is 1.3 + 8.4i for the polarisation that absorbs most. By 5 eV that cross-section has risen further, to 44. The sphere's plasmon needs ε₁ near −3.5 and a small ε₂.", "From 4.32 eV to 4.88 eV, ε₁ is negative for one polarisation and positive for another, and that is the widest of several such stretches. But to count as hyperbolic it has to be larger in size than ε₂ in both, and no such range is 0.05 eV wide. Within that stretch it comes nearest at 4.52 eV, where ε is 4.7 + 8.9i along a, 4.4 + 9.5i along b and −1.6 + 8.8i along c.", "The remaining notes are on the crystal's structure and ground state.", "The crystal lies 66 meV per atom above another structure of this formula, one from the Materials Project in space group I4/mmm."]}, "run_times": {"this_property": ["r²SCAN single point with independent-particle optics (12 atoms, 504 k-points, 252-point k-mesh for the optics, 103 bands, k·p interpolation between the k-points): 91 s on 4 vCPUs (Intel Xeon)."]}}